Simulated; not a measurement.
{"formula": "Bi2Fe2Ga2O9", "space_group": "Pbam", "property": "Raman spectrum", "method": {"name": "harmonic modes at Γ, from force constants by displacements in r²SCAN+U", "program": "The DFT code, with our own scripts for the modes and their symmetries", "known_error": "In our tests on 11 magnets with a gap, ten of them with a U, half of 62 measured Raman lines were met within 1.2%, and nine in ten within 3.8%; none of those crystals had an imaginary mode at Γ."}, "notes": ["Only a few kinds of bond are examined in naming a mode's motion, so it may also stretch others.", "Scattering by magnons is left out.", "The vibrations are calculated without spin–orbit coupling, which can shift them with such heavy atoms.", "The remaining notes are on the crystal's structure and ground state.", "In our tests on oxides, the gap in r²SCAN with a U missed measured ones by 0.5 eV on average, and was about as often too wide as too narrow.", "r²SCAN+U can choose the wrong magnetic order, or give one to a crystal that really has none."], "caution": "Some of these results are doubtful; see the notes after them.", "values": {"lines_allowed_by_symmetry": 42, "strongest_line_cm-1": null, "strongest_line_percent_of_area": null, "strongest_line_efficiency_1e-9_per_cm_per_sr": null, "total_efficiency_1e-9_per_cm_per_sr": null, "lines": [{"frequency_cm-1": 62, "symmetry": "B3g", "kinetic_energy_and_motion": "Bi 88%"}, {"frequency_cm-1": 63, "symmetry": "B2g", "kinetic_energy_and_motion": "Bi 87%"}, {"frequency_cm-1": 88, "symmetry": "Ag", "kinetic_energy_and_motion": "Bi 93%"}, {"frequency_cm-1": 93, "symmetry": "Ag", "kinetic_energy_and_motion": "Bi 94%"}, {"frequency_cm-1": 95, "symmetry": "B1g", "kinetic_energy_and_motion": "Bi 81%, O 17%"}, {"frequency_cm-1": 118, "symmetry": "B1g", "kinetic_energy_and_motion": "Bi 87%"}, {"frequency_cm-1": 130, "symmetry": "B3g", "kinetic_energy_and_motion": "O 46%, Ga 33%, Fe 20%"}, {"frequency_cm-1": 156, "symmetry": "B2g", "kinetic_energy_and_motion": "Ga 46%, Fe 40%"}, {"frequency_cm-1": 180, "symmetry": "B3g", "kinetic_energy_and_motion": "Fe 68%, O 16%"}, {"frequency_cm-1": 181, "symmetry": "B2g", "kinetic_energy_and_motion": "Fe 59%, O 36%"}, {"frequency_cm-1": 197, "symmetry": "Ag", "kinetic_energy_and_motion": "Ga 85%"}, {"frequency_cm-1": 202, "symmetry": "B1g", "kinetic_energy_and_motion": "Ga 71%"}, {"frequency_cm-1": 214, "symmetry": "B3g", "kinetic_energy_and_motion": "Fe 67%, O 28%"}, {"frequency_cm-1": 215, "symmetry": "B2g", "kinetic_energy_and_motion": "Fe 55%, O 41%"}, {"frequency_cm-1": 219, "symmetry": "B1g", "kinetic_energy_and_motion": "O 85%"}, {"frequency_cm-1": 231, "symmetry": "Ag", "kinetic_energy_and_motion": "O 88%"}, {"frequency_cm-1": 292, "symmetry": "Ag", "kinetic_energy_and_motion": "O 64%, Ga 20%"}, {"frequency_cm-1": 296, "symmetry": "B2g", "kinetic_energy_and_motion": "Fe 32%, Ga 31%, O 31%"}, {"frequency_cm-1": 297, "symmetry": "B1g", "kinetic_energy_and_motion": "Ga 60%, O 37%"}, {"frequency_cm-1": 301, "symmetry": "B3g", "kinetic_energy_and_motion": "Ga 39%, Fe 32%, O 24%"}, {"frequency_cm-1": 310, "symmetry": "Ag", "kinetic_energy_and_motion": "Ga 58%, O 36%"}, {"frequency_cm-1": 327, "symmetry": "Ag", "kinetic_energy_and_motion": "O 96%"}, {"frequency_cm-1": 338, "symmetry": "B3g", "kinetic_energy_and_motion": "O 99%"}, {"frequency_cm-1": 347, "symmetry": "B2g", "kinetic_energy_and_motion": "O 94%"}, {"frequency_cm-1": 365, "symmetry": "B1g", "kinetic_energy_and_motion": "O 63%, Ga 34%"}, {"frequency_cm-1": 376, "symmetry": "Ag", "kinetic_energy_and_motion": "Fe 73%"}, {"frequency_cm-1": 381, "symmetry": "B1g", "kinetic_energy_and_motion": "Fe 79%"}, {"frequency_cm-1": 399, "symmetry": "B3g", "kinetic_energy_and_motion": "O 94%"}, {"frequency_cm-1": 434, "symmetry": "Ag", "kinetic_energy_and_motion": "O 94%"}, {"frequency_cm-1": 441, "symmetry": "B2g", "kinetic_energy_and_motion": "O 94%"}, {"frequency_cm-1": 446, "symmetry": "B1g", "kinetic_energy_and_motion": "O 97%"}, {"frequency_cm-1": 458, "symmetry": "B2g", "kinetic_energy_and_motion": "O 95%"}, {"frequency_cm-1": 487, "symmetry": "B3g", "kinetic_energy_and_motion": "O 97%"}, {"frequency_cm-1": 534, "symmetry": "B1g", "kinetic_energy_and_motion": "O 97%"}, {"frequency_cm-1": 548, "symmetry": "B1g", "kinetic_energy_and_motion": "O 93%"}, {"frequency_cm-1": 553, "symmetry": "Ag", "kinetic_energy_and_motion": "O 95%"}, {"frequency_cm-1": 593, "symmetry": "B3g", "kinetic_energy_and_motion": "O 92%; stretches Ga–O"}, {"frequency_cm-1": 603, "symmetry": "B2g", "kinetic_energy_and_motion": "O 93%; stretches Ga–O"}, {"frequency_cm-1": 671, "symmetry": "Ag", "kinetic_energy_and_motion": "O 95%; stretches Ga–O"}, {"frequency_cm-1": 689, "symmetry": "B1g", "kinetic_energy_and_motion": "O 94%; stretches Ga–O"}, {"frequency_cm-1": 748, "symmetry": "Ag", "kinetic_energy_and_motion": "O 96%; stretches Ga–O"}, {"frequency_cm-1": 758, "symmetry": "B1g", "kinetic_energy_and_motion": "O 95%; stretches Ga–O"}], "optical_modes_by_where_symmetry_allows_them": {"Raman": "12Ag + 12B1g + 9B2g + 9B3g", "infrared": "8B1u + 14B2u + 14B3u", "neither Raman nor infrared": "9Au"}}, "structure": {"cell": {"a": 8.045, "b": 8.4, "c": 5.966}, "sites": [["Bi", "4g", 0.1801, 0.3235, 0], ["Fe", "4e", 0, 0, 0.2591], ["Ga", "4h", 0.1469, 0.6617, 0.5], ["O", "2d", 0, 0.5, 0.5], ["O", "4g", 0.1522, 0.0654, 0], ["O", "4h", 0.1357, 0.0938, 0.5], ["O", "8i", 0.1281, 0.7891, 0.2441]], "relaxed_in": "r²SCAN+U (U = 2.5 eV on Fe)", "starting_structure": "a calculated one from the Open Quantum Materials Database"}, "ground_state": {"method": "r²SCAN+U", "program": "dft", "energy_above_hull_meV_per_atom": 8, "magnetic_order": "antiferromagnetic"}, "notes_on_the_results": {"notes": ["The lines' areas aren't calculated. The DFT code gives a magnet's only in a GGA, and in PBEsol without a U this one has no gap, or almost none.", "An imaginary frequency means that in r²SCAN+U the crystal would distort along that vibration. Moving the atoms along the vibration at 33i cm⁻¹ would lower the space group to P2_12_12.", "An imaginary mode, Au at 33i cm⁻¹, isn't Raman-active, and so isn't among the lines.", "Its harmonic spectrum, by frozen waves, has a mode of 33i cm⁻¹ at Γ, so the crystal may distort at 0 K, and all of this is for the undistorted structure.", "The remaining notes are on the crystal's structure and ground state.", "In rougher runs, whose k-points may differ, another magnetic order lies only 2.8 meV per Fe above the one that is given, and has a gap in r²SCAN+U that is about 0.4 eV wider."]}, "run_times": {"this_property": ["r²SCAN+U finite-difference Γ-point phonons with their ground state (30 atoms, 48 k-points, spin-polarised): 21 min on 16 vCPUs (AMD EPYC).", "PBEsol single point (30 atoms, 24 k-points, spin-polarised): 40 s on 4 vCPUs (Intel Xeon).", "Together these used 5.6 vCPU-hours."]}}